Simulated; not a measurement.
{"formula": "ZnMnTe2", "space_group": "P-4m2", "property": "magnetic ground state among collinear orders", "method": {"name": "r²SCAN+rVV10", "program": "dft", "known_error": "On insulators without a U in our tests, it told rightly whether a magnet has a net moment or is an antiferromagnet in 124 of 135, missed measured ordered moments by 0.4 μB on average, and gave an order to 9 of 22 that really have none. Its competing phases and elements may have used one too. Put on one zero, their energies agreed within 0.13 meV per atom in nine of ten, but about one magnetic run in fifty ended in another state."}, "notes": ["The moments are spins alone, and a site's is that within a sphere whose radius is about 0.4 of its atom's shortest bond.", "The values with spin–orbit coupling rest on a further run, with no atom moved and the spins started along c. All the others leave it out.", "Without a U, the gap in r²SCAN+rVV10 of a compound with moments on an open d shell can be several times too narrow.", "With spin–orbit coupling a gap in r²SCAN+rVV10 is usually too narrow, so it needn't be nearer the real one than the gap without."], "caution": "Some of these results are doubtful; see the notes after them.", "values": {"magnetic_order": "antiferromagnetic", "kind_of_order_is_decided_in_this_method": true, "net_moment_μB_per_formula_unit": 0.0, "site_moments_μB": {"Mn": [4.31, -4.31]}, "with_spin_orbit": {"sizes_of_spin_moments_μB": {"Mn": 4.3}}, "without_it_on_the_same_k_points": {"sizes_of_spin_moments_μB": {"Mn": 4.31}}, "list_of_orders": [{"order": "the ground state's order (spins opposed in all of the Mn–Mn pairs at 4.37 Å and all at 6.24 Å)", "energy_meV_per_magnetic_atom": -76}, {"order": "spins opposed in all of the Mn–Mn pairs at 4.37 Å and none at 6.24 Å", "energy_meV_per_magnetic_atom": -71}, {"order": "spins opposed in half of the Mn–Mn pairs at 4.37 Å and none at 6.24 Å", "energy_meV_per_magnetic_atom": -45}, {"order": "spins opposed in half of the Mn–Mn pairs at 4.37 Å and all at 6.24 Å", "energy_meV_per_magnetic_atom": -38}, {"order": "parallel spins", "energy_meV_per_magnetic_atom": 0}]}, "structure": {"cell": {"a": 4.34, "c": 6.246}, "sites": [["Zn", "1a", 0, 0, 0], ["Mn", "1c", 0.5, 0.5, 0.5], ["Te", "2g", 0, 0.5, 0.2419]], "relaxed_in": "r²SCAN+rVV10", "starting_structure": "a calculated one from the Materials Project"}, "ground_state": {"method": "r²SCAN+rVV10", "program": "dft", "energy_above_hull_meV_per_atom": 21}, "notes_on_the_results": {"notes": ["By their coarse meshes of k-points, the list's energies can be several meV off.", "Spins are opposed in all of the Mn–Mn pairs at 4.34 Å and in none at 6.14 Å. The spins form alternating (111) layers, 2.8 Å apart.", "This is the lowest state found from six collinear starts. The list's distances and energies, per Mn, are from rougher runs with fewer k-points, on the structure relaxed from parallel spins. With the two compared states relaxed and with the full k-points, this state lies 79 meV per Mn below parallel spins. The list leaves out further states, from −13.6 up."]}}